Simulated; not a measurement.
{"formula": "C15H20N4", "space_group": "C2/m", "property": "Bader charges", "method": {"name": "r²SCAN+rVV10, with Bader's analysis of the density", "program": "our DFT code", "known_error": "In our tests on over 100 crystals, our DFT code's and VASP's mean charges of an element differed by 0.01 e in the median, and by about 0.3 e at most, in perchlorates, where our DFT code's match a calculation with all the electrons."}, "notes": ["Sites are numbered by element in the order of the structure's list, and are given only where an element's atoms differ by 0.05 e or more.", "A Bader charge is not an oxidation state: in a salt it's usually smaller, and in an alloy it also counts how the atoms share the space.", "Our own script averages the atoms' charges, and gives any maximum of the density on a bond between two like atoms of a non-metal or metalloid to those atoms.", "The remaining notes are on the crystal's structure and ground state.", "In a crystal of molecules, the gap in r²SCAN+rVV10 was typically 35 to 45% narrower than by G₀W₀ in our tests."], "structure": {"cell": {"a": 8.243, "b": 10.042, "c": 14.006, "beta": 97.66}, "sites": [["C", "4i", 0.081, 0, 0.1928], ["C", "8j", 0.0044, 0.1127, 0.2463], ["C", "8j", 0.0592, 0.0774, 0.3533], ["C", "8j", 0.1265, 0.4235, 0.6489], ["C", "8j", 0.18, 0.0774, 0.7701], ["C", "8j", 0.2165, 0.3758, 0.136], ["C", "8j", 0.2231, 0.0765, 0.9572], ["C", "8j", 0.2288, 0.1246, 0.4008], ["H", "4i", 0.0428, 0, 0.1158], ["H", "4i", 0.2137, 0, 0.2029], ["H", "8j", 0.0298, 0.1164, 0.6025], ["H", "8j", 0.0134, 0.3854, 0.6085], ["H", "8j", 0.0304, 0.2148, 0.2269], ["H", "8j", 0.1032, 0.1203, 0.9619], ["H", "8j", 0.1347, 0.3817, 0.7213], ["H", "8j", 0.1932, 0.3859, 0.9817], ["H", "8j", 0.2004, 0.268, 0.1354], ["H", "8j", 0.2398, 0.1164, 0.7108], ["H", "8j", 0.2314, 0.2321, 0.4115], ["N", "8j", 0.0533, 0.4378, 0.137], ["N", "8j", 0.2516, 0.0621, 0.4977]], "relaxed_in": "r²SCAN+rVV10", "starting_structure": "a measured one from the Crystallography Open Database"}, "values": {"mean_charges_e": {"C": 0.07, "H": 0.03, "N": -0.4}, "charges_of_unlike_sites_e": {"C1": -0.02, "C2": 0.01, "C3": 0.0, "C4": -0.01, "C5": 0.01, "C6": 0.27, "C7": -0.01, "C8": 0.25, "H1": 0.0, "H2": 0.03, "H3": 0.03, "H4": 0.03, "H5": 0.03, "H6": 0.01, "H7": 0.03, "H8": 0.05, "H9": 0.02, "H10": 0.02, "H11": 0.05}, "mean_basin_volumes_Å3": {"C": 7.5, "H": 6.0, "N": 13.2}}, "ground_state": {"method": "r²SCAN+rVV10", "program": "our DFT code", "energy_above_hull_meV_per_atom": 217, "magnetic_order": "none"}, "run_times": {"this_property": ["Our DFT code, r²SCAN+rVV10 single point with Bader charges (78 atoms, 72 k-points): 26 s on 16 vCPUs (AMD EPYC)."]}}